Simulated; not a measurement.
{"title": "A matched pair for the selective deposition of Mo: Mo(C₆H₆)₂, with no inhibitor, on Ru(0001) and on SiO₂", "precursor": "Mo(C₆H₆)₂ [bis(benzene)molybdenum]", "co-reactant": "H₂ [hydrogen]", "series": ["Selective deposition: Mo(C₆H₆)₂ [bis(benzene)molybdenum], with no inhibitor, on two surfaces. The first is each member in turn, and the second is amorphous SiO₂ with 4.1 OH per nm²", "Selective deposition: each precursor, with no inhibitor, on two surfaces. The first is bare Ru(0001), and the second is amorphous SiO₂ with 4.1 OH per nm²"], "method": "Plane-wave PAW DFT, on periodic slabs. Learned potentials quenched any glass and proposed the poses and paths, and r²SCAN+rVV10 refined the lowest, so it gives the structures, bond lengths and charges. The other functionals' energies are single points on those structures, with hybrids only where the slab has a gap. A lower pose or path may exist, and only a few sorts of first reaction were searched.", "known_errors": "Such calculations failed our test of whether they predict a measured selectivity. A kinetic rule, which we fixed beforehand, turned their energies into a call of growth on one surface, on the other, or with no selectivity. It was right for 22 of 50 published cases (44%), where always saying “no selectivity” is right for 25. Of the 25 selective cases it got 6 and had 3 backwards, and it called 9 of the other 25 selective. Where all the functionals agreed it was right for 19 of 38. On 24 further cases it got 11, as does that same guess. This tests the slabs, the energies and that rule together, and says nothing of any one energy's accuracy. The simpler comparisons of rates that are given here weren't tested themselves, and neither they nor the methods' agreement should be read as a forecast of whether or where a film grows. Each surface is one small, ideal patch, which is taken to stay as it is. A rate is that of the most reactive site that was found, however scarce, so a face with few such sites can seem as reactive as one with many. Steps, grain boundaries, dirt, later reactions, the precursor's decomposition in the gas and the growth of nuclei are left out, so a ratio of first steps' rates isn't a film's selectivity. This method's transition states missed our check against measurements: r²SCAN+rVV10 put 18 of 19, mostly of small molecules on silicon and metals, lower against the gas than experiments do, and was off by 0.38 eV on average (76% of their mean size, or 3.7 decades in a rate at 250 °C), and rev-vdW-DF2 by 0.30 eV (59%). A second check judged r²SCAN+rVV10's mean errors by pass marks that we fixed beforehand. Its measurements are mostly of small molecules, and its desorptions mostly of weakly bound ones, near 200 K. The 55 free-energy barriers to desorption from metals were 22% off, mostly too high, which passes, but is no better than guessing one value for all (rev-vdW-DF2 was 30% off, mostly too low, and misses). Without Au and Ag r²SCAN+rVV10's error is 32%, which would miss. The 31 on bare oxides and graphite were 18% off, which passes (rev-vdW-DF2 was 29% off, and misses). The 20 prefactors of desorption were 1.5 decades off, mostly too high, which only just passes, but is no better than guessing one value for all. The 16 free-energy barriers to a first reaction on metals were 26% off, mostly too low, which misses (rev-vdW-DF2 was 26% off, mostly too low, and misses). The 14 free-energy barriers to a layer's decomposition on metals were 51% off, mostly too high, which misses, and is no better than guessing one value for all (rev-vdW-DF2 was 50% off, and misses). The worst was four times too high, in a perfect layer that left its fragments no free site, and 3 more layers gave no value. The 10 chances that a precursor reacts at a collision were 4.2 decades off, too high in 8, which misses, and is no better than guessing one value for all (rev-vdW-DF2 was 4.0 decades off, too high in 8, and misses). About half of those references are our estimates from the dose that saturates a face, whereas the calculation is for its best site. The 12 chances that H₂ or CH₄ reacts at a collision with a metal were 1.6 decades off, too high in 12, which passes (rev-vdW-DF2 was 1.0 decades off, too high in 10, and passes). The 43 full layers' densities were 27% off, which misses. On metals the outcome was right for 42 of 43 molecules that react on heating, and 18 of 27 that leave whole, which misses. Another 5 of its slowest cases hadn't ended. No rate was checked for a precursor of Mo, Ru or Hf, on a native oxide, or for any precursor on a layer. The SiO₂ slab isn't in its lowest form. The values here count from the slab as it was prepared, unless they say otherwise.", "definitions": "Energies are electronic ones, in eV, with no zero-point term. A binding energy, a top and a reaction energy count from the surface and the molecule apart, and are negative where they lie lower. A reaction's top is its highest saddle, or what stands in for one, and its products may lie higher still. Its barrier is that top above the whole molecule's bound state, as it's given. No barrier was searched between that state and the gas or a path's start, so the desorption barrier is taken as the binding's size. A reaction's values are those of the site where its path was followed, and its product may lie lower at another. A table of the fastest reaction's rates takes each method's own fastest at each temperature. A star marks what is bound to the surface, and ·H a molecule or ligand that has taken up a hydrogen.", "rates": {"about": "Rates are by transition-state theory, from each named method's energies on r²SCAN+rVV10's structures, with a value for each temperature. The spread is the range of the methods' logarithms. rev-vdW-DF2 and optB88-vdW are close kin, so their agreement shows little. Gases are ideal, with their translation, rigid rotation, symmetry number and spin. Calculated vibrations are r²SCAN+rVV10's harmonic ones, of the whole molecule and of the surface's light atoms that it engages. A small imaginary one counts as real, and any under 50 cm⁻¹ is raised to that. Estimated vibrations come from a rule of ours, which turns a gas's rigid motions into soft vibrations and is fitted to calculated ones, so their prefactors are only typical ones. On 919 calculated states, most of them outside that fit, it misses the free energy's thermal part by 12% on average (about 13-fold in a rate at 280 °C), and by far more with bulky ligands, so it's shifted to match a like calculated state where there is one. Where H₂ meets a precursor's fragment, the estimate for a top or an added product is instead the median of the like calculated ones, which misses those by 7% on average. Every site is taken to cover 0.2 nm², to match the calculated one, to ignore its neighbours and to trap each molecule that strikes it while it's empty. Desorption follows from that by detailed balance. “At once” marks a constant over kT/h, about 10¹³ s⁻¹, where this theory fails and no spread is given. A reaction's rate is how fast an unreacted site is converted for good, if that were its only reaction. A product can fall back until its by-product leaves, or until a further step uses it up, which is assumed to take a second. Only the time that a site spends unreacted is counted, so a rate can exceed that step's. An H atom that splits off an arriving molecule on a metal is assumed not to return. The rate includes the wait for a molecule, so it can't exceed the collisions, and methods that all reach that limit may still differ on the barrier. Tunnelling, other conformers and a weakly bound molecule's free gliding are left out, so the spread isn't the whole error. These are single steps on an ideal face, and not rates of growth.", "celsius": [150, 250, 350], "pressures_Pa": {"precursor": 10, "co-reactant": 100}}, "surfaces": {"Ru(0001)": {"is": "bare Ru(0001)", "work_function_eV": {"r²SCAN+rVV10": 5.15}}, "SiO₂": {"is": "amorphous SiO₂ with 4.1 OH per nm²", "note": "This is one patch of 1.5 nm² of one glass, whose sites differ from each other and from other patches'. It has strained small rings, and hollows about 5 Å deep.", "slab's_band_edges_from_the_vacuum_eV": {"r²SCAN+rVV10": {"highest_filled": -8.15, "lowest_empty": -1.93}, "HSE06-D3(BJ)": {"highest_filled": -9.09, "lowest_empty": -1.75}}}}, "precursor_on_the_clean_surfaces": {"Ru(0001)": {"cell": "1.01 nm², 64 atoms before the gas, 3×3 k-points and 510 eV", "doubts": ["Some of these results are doubtful; see the notes after them."], "whole_molecule": {"held_by": "3 bonds between its Mo and the face's Ru and 6 bonds between its C and the face's Ru", "shortest_distances_Å": {"its Mo to the face's Ru": 2.49, "its C to the face's Ru": 2.18}, "its_most_stretched_bond": "Mo–C, by 143%", "bader_charge_of_the_bound_molecule_e": -0.14, "binding_energy_eV": {"r²SCAN+rVV10": -4.47, "rev-vdW-DF2": -3.97, "optB88-vdW": -3.81, "spread": "0.66 eV (15%)"}, "vibrations": "calculated", "desorption": {"log10_prefactor_per_second_at_250_C": 17.3, "log10_rate_constant_per_second": {"r²SCAN+rVV10": [-36.0, -25.8, -18.9], "rev-vdW-DF2": [-30.0, -20.9, -14.8], "optB88-vdW": [-28.2, -19.4, -13.6], "spread": [7.8, 6.4, 5.3]}}}, "fastest_reaction_by_r²SCAN+rVV10_at_250_C": {"equation": "Mo(C₆H₆)₂ → C₁₂H₁₁Mo* + H*, by C–H scission", "doubts": ["Some of these results are doubtful; see the notes after them."], "sort": "scission of one of its C–H bonds", "lengths_at_its_top_Å": {"C–H, parting": 1.44}, "bader_charge_of_the_gas's_atoms_at_its_end_e": -0.66, "barrier_eV": {"rev-vdW-DF2": 1.13, "optB88-vdW": 1.15}, "reaction_energy_eV": {"r²SCAN+rVV10": -4.14, "rev-vdW-DF2": -3.53, "optB88-vdW": -3.29, "spread": "0.85 eV (21%)"}, "vibrations": "calculated", "log10_prefactor_per_second_at_250_C": 13.9, "notes_on_the_results": {"doubts": ["By r²SCAN+rVV10 at 250 °C its H could return within a second, so its rate holds only if that H is carried off.", "On its path the molecule comes near its periodic image, so the values include that contact.", "Its reaction energy is that of a lower form of the product, to which no way was calculated."]}}, "log10_rate_of_the_fastest_reaction_per_site_per_second": {"r²SCAN+rVV10": [4.0, 4.1], "rev-vdW-DF2": [2.1, 3.9, 4.1], "optB88-vdW": [1.9, 3.9, 4.1]}, "notes_on_the_results": {"doubts": ["The bound molecule comes within 2.3 Å of its periodic image, so its energy includes that contact.", "The bound molecule has a bond far longer than in the gas (Mo–C, by 143%), so it's only loosely called whole. Its binding, and the barriers that count from it, are those of a molecule that has already opened or partly come apart."]}}, "SiO₂": {"cell": "1.45 nm², 101 atoms before the gas, 1×1 k-points and 540 eV", "whole_molecule": {"held_by": "no bond or hydrogen bond, going by distances", "shortest_distances_Å": {"its Mo to the face's H": 2.81}, "bader_charge_of_the_bound_molecule_e": 0.11, "binding_energy_eV": {"r²SCAN+rVV10": -1.07, "rev-vdW-DF2": -0.94, "optB88-vdW": -1.21, "HSE06-D3(BJ)": -1.13, "ωB97M-V": -1.14, "spread": "0.27 eV (25%)"}, "vibrations": "calculated", "desorption": {"log10_prefactor_per_second_at_250_C": 16.7, "log10_rate_constant_per_second": {"r²SCAN+rVV10": [5.6, 7.7, 9.2], "rev-vdW-DF2": [7.2, 9.0, 10.2], "optB88-vdW": [4.0, 6.5, 8.1], "HSE06-D3(BJ)": [4.9, 7.2, 8.7], "ωB97M-V": [4.8, 7.1, 8.6], "spread": [3.2, 2.5, 2.1]}}}, "fastest_reaction_by_r²SCAN+rVV10_at_250_C": {"equation": "O–H* + Mo(C₆H₆)₂ → O–Mo(C₆H₆)(C₆H₆·H)*", "doubts": ["Some of these results are doubtful; see the notes after them."], "sort": "addition of the face's O–H to its C₆H₆ ligand and its Mo", "lengths_at_its_top_Å": {"O–H, parting": 3.29, "H–C, forming": 2.34, "Mo–O, forming": 2.79}, "bader_charge_of_the_gas's_atoms_at_its_end_e": 0.84, "barrier_eV": {"r²SCAN+rVV10": 1.08, "rev-vdW-DF2": 0.95, "optB88-vdW": 0.79, "HSE06-D3(BJ)": 1.28, "ωB97M-V": 1.22, "spread": "0.49 eV (45%)"}, "reaction_energy_eV": {"r²SCAN+rVV10": -1.01, "rev-vdW-DF2": -0.96, "optB88-vdW": -1.34, "HSE06-D3(BJ)": -0.91, "ωB97M-V": -0.94, "spread": "0.43 eV (43%)"}, "vibrations": "calculated", "log10_prefactor_per_second_at_250_C": 12.3, "notes_on_the_results": {"doubts": ["By r²SCAN+rVV10 at 250 °C its product mostly falls back, so its rate rests on the assumed further step, and would be higher if that is quicker.", "Another proposed path, which might be lower, came to nothing in DFT.", "Its reaction energy is that of a lower form of the product, to which no way was calculated."]}}, "log10_rate_of_the_fastest_reaction_per_site_per_second": {"r²SCAN+rVV10": [-3.1, -5.2, -6.6], "rev-vdW-DF2": [-3.7, -5.7, -7.0], "optB88-vdW": [0.4, -2.0, -4.0], "HSE06-D3(BJ)": [-4.4, -6.2, -7.5], "ωB97M-V": [-4.0, -5.9, -7.2], "spread": [4.8, 4.2, 3.5]}, "other_reactions": [{"equation": "Mo(C₆H₆)₂ → Mo(C₆H₆)* + C₆H₆", "no_result": "DFT followed it, but its top, its product or its rate was unsound, so its values are left out. As calculated it wasn't clearly faster than those that are given, though it might be."}]}}, "co_reactant_on_the_clean_surface": {"Ru(0001)": {"cell": "1.01 nm², 64 atoms before the gas, 3×3 k-points and 510 eV", "doubts": ["Some of these results are doubtful; see the notes after them."], "whole_molecule": {"held_by": "2 bonds between its H and the face's Ru", "shortest_distances_Å": {"its H to the face's Ru": 1.7}, "its_most_stretched_bond": "H–H, by 28%", "bader_charge_of_the_bound_molecule_e": -0.07, "binding_energy_eV": {"r²SCAN+rVV10": -0.68, "rev-vdW-DF2": -0.51, "optB88-vdW": -0.43, "spread": "0.25 eV (37%)"}, "vibrations": "calculated", "desorption": {"log10_prefactor_per_second_at_250_C": 14.7, "log10_rate_constant_per_second": {"r²SCAN+rVV10": [7.1, 8.5, 9.5], "rev-vdW-DF2": [9.1, 10.2, 10.9], "optB88-vdW": [10.1, 11.0, 11.6], "spread": [3.0, 2.5, 2.1]}}}, "fastest_reaction_by_r²SCAN+rVV10_at_250_C": {"equation": "H₂ → H* + H*", "doubts": ["Some of these results are doubtful; see the notes after them."], "sort": "scission of its H–H bond", "lengths_at_its_top_Å": {"H–H, parting": 1.17}, "bader_charge_of_the_gas's_atoms_at_its_end_e": -0.56, "barrier_eV": {"r²SCAN+rVV10": 0.02, "rev-vdW-DF2": 0.03, "optB88-vdW": 0.04, "spread": "0.02 eV"}, "top_eV": {"r²SCAN+rVV10": -0.66, "rev-vdW-DF2": -0.48, "optB88-vdW": -0.38, "spread": "0.28 eV (42%)"}, "reaction_energy_eV": {"r²SCAN+rVV10": -1.38, "rev-vdW-DF2": -1.17, "optB88-vdW": -1.04, "spread": "0.34 eV (25%)"}, "vibrations": "calculated", "notes_on_the_results": {"doubts": ["By r²SCAN+rVV10 at 250 °C its H could return within a second, so its rate holds only if that H is carried off."]}}, "log10_rate_of_the_fastest_reaction_per_site_per_second": {"r²SCAN+rVV10": [6.3, 6.2, 6.2], "rev-vdW-DF2": [6.3, 6.2, 6.2], "optB88-vdW": [6.3, 6.2, 6.2], "spread": [0.0, 0.0, 0.0]}, "notes_on_the_results": {"doubts": ["The bound molecule has a bond far longer than in the gas (H–H, by 28%), so it's only loosely called whole."]}}}, "co_reactant_on_what_the_precursor_leaves_at_250_C": {"SiO₂": {"the_fragment": "It's the product of O–H* + Mo(C₆H₆)₂ → O–Mo(C₆H₆)(C₆H₆·H)*. The fragment is taken as given. By r²SCAN+rVV10 at 250 °C and 10 Pa it forms at 10^-0.2 s⁻¹ for each site, and falls back at 10^5.0 s⁻¹. That first reaction has doubts of its own. ·H₂ marks a ligand that has taken up two hydrogens. An atom that is called the face's may be the fragment's.", "cell": "1.45 nm², 126 atoms before the gas, 1×1 k-points and 540 eV", "whole_molecule": {"held_by": "no bond or hydrogen bond, going by distances", "shortest_distances_Å": {"its H to the face's H": 2.26}, "bader_charge_of_the_bound_molecule_e": 0.0, "binding_energy_eV": {"r²SCAN+rVV10": -0.09, "rev-vdW-DF2": -0.09, "optB88-vdW": -0.11, "HSE06-D3(BJ)": -0.11, "ωB97M-V": -0.11, "spread": "0.02 eV"}, "vibrations": "calculated", "desorption": {"log10_rate_constant_per_second": {"r²SCAN+rVV10": ["at once", "at once", "at once"], "rev-vdW-DF2": ["at once", "at once", "at once"], "optB88-vdW": ["at once", "at once", 13.1], "HSE06-D3(BJ)": ["at once", "at once", 13.1], "ωB97M-V": ["at once", "at once", 13.1]}}}, "fastest_reaction_by_r²SCAN+rVV10_at_250_C": {"equation": "Mo(C₆H₆)(C₆H₆·H)* + H₂ → MoH(C₆H₆)(C₆H₆·H)* + H*, with that H on an atom that held the fragment, and then MoC₁₂H₁₄ leaves to the gas", "doubts": ["Some of these results are doubtful; see the notes after them."], "sort": "scission of its H–H bond across the fragment's bond to the face", "lengths_at_its_top_Å": {"H–H, parting": 0.75, "H–O, forming": 2.28, "Mo–H, forming": 2.45}, "barrier_eV": {"r²SCAN+rVV10": 0.69, "rev-vdW-DF2": 0.68, "optB88-vdW": 0.68, "HSE06-D3(BJ)": 0.66, "ωB97M-V": 0.68, "spread": "0.03 eV (4%)"}, "top_eV": {"r²SCAN+rVV10": 0.59, "rev-vdW-DF2": 0.6, "optB88-vdW": 0.57, "HSE06-D3(BJ)": 0.55, "ωB97M-V": 0.57, "spread": "0.05 eV (8%)"}, "reaction_energy_with_the_by_product_in_the_gas_eV": {"r²SCAN+rVV10": 1.17, "rev-vdW-DF2": 1.15, "optB88-vdW": 1.54, "HSE06-D3(BJ)": 1.14, "ωB97M-V": 1.25, "spread": "0.40 eV (34%)"}, "desorption_barrier_of_the_by_product_eV": {"r²SCAN+rVV10": 1.28, "rev-vdW-DF2": 1.19, "optB88-vdW": 1.52, "HSE06-D3(BJ)": 1.42, "ωB97M-V": 1.37, "spread": "0.33 eV (26%)"}, "vibrations": "calculated and estimated", "log10_prefactor_per_second_at_250_C": 11.7, "notes_on_the_results": {"doubts": ["Its by-product was taken away and the rest relaxed. A short scan of any bond that held it met nothing harder than the reaction itself, but no saddle was searched for, so the rate is an upper limit.", "A path with a saddle 0.29 eV lower was passed over, for its poorer product or its other stages."]}}, "log10_rate_of_the_fastest_reaction_per_site_per_second": {"r²SCAN+rVV10": [-4.4, -2.1, -0.9], "rev-vdW-DF2": [-4.2, -2.1, -1.0], "optB88-vdW": [-8.2, -5.2, -2.9], "HSE06-D3(BJ)": [-4.1, -1.8, -0.6], "ωB97M-V": [-5.3, -2.5, -0.9], "spread": [4.1, 3.4, 2.3]}, "other_reactions": [{"equation": "Mo(C₆H₆)(C₆H₆·H)* + H₂ → Mo(C₆H₆·H)(H₂)* + C₆H₆, with further changes of bonds, with the co-reactant's H–H bond parted", "doubts": ["Some of these results are doubtful; see the notes after them."], "r²SCAN+rVV10": {"top_eV": 1.06, "reaction_energy_with_the_by_product_in_the_gas_eV": 1.17}, "notes_on_the_results": {"doubts": ["Its top is a constrained structure, and no saddle.", "Bonds other than its own changed too, and the energies include that."]}}, {"equation": "Mo(C₆H₆)(C₆H₆·H)* + H₂ → MoH(C₆H₆)* + C₆H₆·H₂", "doubts": ["Some of these results are doubtful; see the notes after them."], "r²SCAN+rVV10": {"top_eV": 0.84, "reaction_energy_with_the_by_product_in_the_gas_eV": 1.67}, "notes_on_the_results": {"doubts": ["One of its bonds parts where no saddle was located, so its saddle is that of another stage."]}}]}}, "comparison": {"about": "These are calculated steps on ideal slabs, and no forecast of whether or where a film grows, even where the methods agree. A rule that we built on such steps called 22 of 50 published cases of selective deposition rightly (44%), where always saying “no selectivity” gets 25. What follows comes from the same states as the rates above. The precursor's uptake is how often an empty site gains it for at least a second. Where the bound molecule stays that long, every collision is assumed to count, less any that a calculated saddle before that state turns back. Otherwise it's the collisions times the chance of its likeliest reaction that leaves its central atom there. It has a range where a product can fall back or carry that atom off, or where the whole molecule, if it ignored its neighbours, would fill most sites but leaves within a second, as the further step that uses that state up takes a second or no time. Where r²SCAN+rVV10 has a by-product leave within that second, its calculated exit is the further step, and gives no range.", "log10_of_the_precursor's_uptake_on_Ru(0001)_over_that_on_SiO₂": {"r²SCAN+rVV10": ["4.4 to 7.3", "4.4 to 9.4", "4.4 to 10.7"], "rev-vdW-DF2": ["4.5 to 7.9", "4.5 to 9.8", "4.4 to 11.1"], "optB88-vdW": ["0.0 to 3.4", "0.5 to 6.2", "1.0 to 8.1"], "spread": [4.5, 4.0, 3.4]}, "at_250_C": "By r²SCAN+rVV10, on Ru(0001) the precursor binds by 4.5 eV and stays, and is assumed to be taken up at every collision, which is an upper limit, as any barrier on its way in is left out. On Ru(0001) its bound state already has a bond far longer than in the gas, and so is partly reacted. On SiO₂ the precursor is taken up by reacting (O–H* + Mo(C₆H₆)₂ → O–Mo(C₆H₆)(C₆H₆·H)*), at about 10^-5 s⁻¹, or at about 10^0 s⁻¹ if that product, which can fall back, is used up at once. On SiO₂ that reaction may have an easier way than the one that is given, so the rate may be too low. Its calculated uptake is at least tenfold faster on Ru(0001) by r²SCAN+rVV10 and rev-vdW-DF2, but left undecided between the two by optB88-vdW."}}